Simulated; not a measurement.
{"material": "amorphous SiO₂/largely crystalline HfO₂ with an oxide layer of 75% Y and 25% Mo", "family": "dipole layers between amorphous silica and largely crystalline hafnia", "design": {"dopant": "Y", "codopant": "Mo", "share": 25}, "added_cations_1e14_per_cm2": {"Mo": 1.81, "Y": 5.44}, "method": "Learned potentials made this structure. NEP89 quenched the two films, and PET-MAD relaxed them, and then, with every mass set to 25 u, melted the middle of the stack at 5000 K, held it at 3200 K for 4.5 ps, cooled it to 1400 K in 9 ps and then to 100 K, and relaxed it. r²SCAN at 500 eV (PAW, Γ point, dipole correction) then relaxed it for up to 12 steps, towards 0.12 eV/Å. Atoms tagged 0 stayed where the potentials put them, and those tagged 2 moved as one body. The undoped stacks' and crystalline oxides' values were calculated beforehand in the DFT code, with the same PAW files. A threshold shift is the vacuum step of a blank, which is the same stack with a layer of HfO₂, less this stack's.", "check_against_measurements": "This method missed its check: for six elements, differences between mean shifts were 0.32 V off, where 0.25 was allowed and predicting no change gives 0.44. That supports a large change's direction, and not its size. The other quantities are unchecked. No measured shift was compared for Mo. Measured with Y alone, in other stacks: −0.14 V for 0.1 nm of its oxide, and −0.22 V for 0.7 nm (Zheng et al., IEEE Transactions on Electron Devices, 2022).", "limits": "There is no silicon channel, gate metal or fixed charge, and the layer was put at the interface by hand. The potentials have no explicit long-range electrostatics. PET-MAD's energies favour large dipoles more than r²SCAN's do, so it probably exaggerates differences between layers. The slab's free faces can set its gap. The melt's height is fixed by an assumed volume for each oxide, which the added thickness mostly repeats.", "note": "This is one small glass. Its step scatters from glass to glass by 0.6 to 1.2 V, depending on the layer, so only the mean of many is a prediction. A state's shares are as the DFT code divides it among the atoms, and another division would give other shares.", "zero_of_the_shifts": "The blank only adds HfO₂ to HfO₂, which should shift nothing, yet its vacuum step lies 0.26 ± 0.05 V from that of the stack with no layer, for an unknown cause. So the zero of these shifts is unsure by about that much, and those from the blank were mostly more negative than the measured ones.", "threshold_shift_of_all_cells_V": {"mean": -0.419, "standard_error": 0.08, "cells": 128, "mean_from_the_stack_with_no_layer": -0.154}, "r2SCAN": {"vacuum_step_hafnia_less_silica_eV": -2.792, "slab_gap_eV": 2.306, "highest_filled_state_shares": {"Si": 0.03, "O": 0.95, "Hf": 0.0, "Y": 0.01, "Mo": 0.0}, "lowest_empty_state_shares": {"Si": 0.0, "O": 0.38, "Hf": 0.04, "Y": 0.0, "Mo": 0.57}, "threshold_shift_V": 0.959, "largest_force_left_eV_per_angstrom": 0.068, "dopants": {"Mo": {"effective_coordination_number": 4.3, "oxygen_bond_angstrom": 1.817, "share_of_its_oxygens_on_Si": 0.11, "share_of_its_oxygens_on_Hf": 0.56}, "Y": {"effective_coordination_number": 5.03, "oxygen_bond_angstrom": 2.275, "share_of_its_oxygens_on_Si": 0.59, "share_of_its_oxygens_on_Hf": 0.38}}, "Si_O_Si_bridges": 41, "oxygens_on_one_Si": 15, "O_O_bonds": 0}, "structure_from_the_learned_potentials": {"cell_angstrom": [10.5, 10.5, 30.0], "elements": "Si O O O O Si O Si O O O O O O O O Si O O O O Si Si O Si Si Si Si O O O O O O O O O Si O O O Si Si O O O Si O Si Si Si Si O O Si O O O O O O O Si Si O O Si Si O Si O O Hf O O O Hf O O Hf O Hf Hf Hf O O O Hf Hf Hf O O O O O O O O O O O Hf O Hf Hf O O O Hf Hf O Hf O Hf O O O O O Hf Hf O O O O O Hf O O O O Hf Hf O Hf O O O O O O O Hf Hf O Y Y O O O Mo Y Mo O O Y O Y Y O O O O O O O O", "tags": "11111001100110100000000001110111011111111100100110011011011010110000000121211111112121121212121212212222112111111121222221222111221221112222122211111111111111111111111", "positions_angstrom": [[1.404, 9.512, 11.553], [5.013, 5.732, 13.673], [5.362, 8.469, 13.961], [0.038, 9.965, 12.318], [4.222, 0.074, 10.605], [8.188, 0.898, 6.983], [1.486, 5.811, 5.334], [5.15, 4.237, 13.043], [0.441, 5.658, 12.276], [5.612, 6.841, 7.331], [10.018, 4.666, 8.594], [7.925, 3.133, 10.021], [9.251, 4.18, 13.637], [2.063, 1.444, 7.954], [8.821, 9.135, 10.513], [3.98, 1.221, 6.006], [5.26, 0.381, 6.576], [0.76, 6.857, 7.65], [5.217, 0.581, 8.177], [10.128, 4.132, 6.087], [8.543, 2.496, 7.31], [6.962, 6.324, 8.129], [1.515, 7.2, 6.243], [6.756, 0.891, 6.171], [4.861, 9.972, 9.285], [1.591, 6.445, 11.326], [9.249, 2.253, 10.505], [8.971, 10.028, 11.884], [9.312, 0.175, 6.009], [2.868, 6.238, 12.216], [8.446, 5.307, 11.341], [1.203, 7.984, 11.044], [3.102, 7.544, 6.457], [3.219, 7.242, 14.938], [6.092, 4.144, 11.737], [2.596, 9.608, 12.668], [6.279, 9.369, 9.901], [8.965, 5.313, 14.793], [1.539, 10.446, 10.21], [10.243, 1.646, 9.356], [6.579, 5.454, 9.471], [4.4, 0.834, 17.345], [1.259, 4.335, 6.048], [4.125, 8.691, 8.592], [1.59, 5.681, 9.903], [7.865, 5.227, 7.264], [2.407, 1.551, 6.324], [3.927, 1.565, 18.773], [9.682, 4.629, 12.143], [0.943, 5.465, 8.471], [9.067, 4.085, 7.342], [7.765, 9.153, 9.301], [7.982, 9.546, 13.036], [0.387, 9.993, 7.873], [4.797, 7.079, 14.636], [8.956, 1.729, 15.847], [1.448, 0.438, 5.628], [8.643, 1.072, 11.427], [3.712, 3.482, 13.0], [7.754, 7.709, 8.562], [10.156, 3.281, 11.378], [8.077, 10.421, 8.328], [7.234, 4.506, 10.618], [4.023, 2.621, 14.67], [0.643, 8.482, 5.691], [5.111, 9.277, 6.252], [0.287, 9.986, 6.25], [4.492, 8.036, 7.135], [2.027, 2.975, 5.59], [0.948, 0.635, 8.874], [1.867, 4.512, 7.551], [3.228, 3.879, 15.374], [8.473, 9.803, 23.127], [8.746, 4.391, 19.043], [4.592, 9.796, 24.614], [0.73, 2.648, 20.639], [10.142, 0.969, 20.456], [5.896, 0.139, 17.45], [3.46, 2.818, 20.978], [9.981, 8.192, 20.568], [5.782, 6.73, 15.899], [2.029, 9.432, 18.844], [0.638, 1.042, 24.224], [0.155, 1.537, 17.052], [7.358, 1.054, 22.844], [9.029, 6.296, 20.927], [8.825, 8.223, 18.97], [5.889, 1.049, 24.238], [2.399, 6.204, 18.912], [3.23, 6.287, 23.133], [0.599, 8.3, 14.774], [1.783, 9.789, 24.652], [6.262, 8.435, 19.33], [4.592, 6.291, 24.615], [3.457, 6.27, 20.924], [1.784, 6.287, 24.652], [6.004, 2.992, 20.735], [7.037, 6.303, 24.666], [1.787, 2.788, 24.651], [6.601, 0.825, 19.833], [4.642, 4.547, 22.65], [0.64, 8.04, 24.229], [4.638, 1.044, 22.652], [0.639, 4.54, 24.228], [2.145, 2.942, 19.17], [4.512, 2.018, 16.263], [4.595, 2.799, 24.607], [6.199, 4.559, 18.694], [7.414, 2.837, 19.262], [4.734, 7.936, 20.512], [3.557, 4.496, 18.834], [4.815, 1.235, 20.603], [9.088, 7.42, 16.581], [9.984, 4.362, 20.578], [9.885, 1.054, 22.64], [1.174, 4.847, 19.714], [9.889, 8.048, 22.645], [4.642, 8.039, 22.655], [9.842, 9.803, 24.598], [5.889, 4.549, 24.24], [8.475, 6.303, 23.133], [9.012, 1.142, 18.704], [7.36, 8.051, 22.847], [7.038, 2.8, 24.66], [7.035, 9.801, 24.657], [8.043, 9.855, 16.721], [4.864, 4.618, 20.431], [8.698, 9.88, 20.925], [2.111, 1.039, 22.836], [9.844, 6.298, 24.606], [1.105, 7.592, 19.618], [8.473, 2.804, 23.129], [3.228, 9.79, 23.135], [3.84, 9.854, 20.827], [7.554, 9.836, 18.833], [0.802, 9.81, 20.585], [9.887, 4.551, 22.644], [2.116, 8.038, 22.843], [7.36, 4.556, 22.849], [2.112, 4.539, 22.838], [8.711, 2.687, 20.98], [9.846, 2.799, 24.6], [5.891, 8.047, 24.242], [3.228, 2.791, 23.13], [1.228, 0.915, 18.777], [5.952, 4.457, 16.35], [7.526, 8.356, 14.768], [3.53, 7.951, 18.88], [3.758, 1.083, 14.091], [0.888, 8.918, 17.326], [0.291, 7.401, 16.241], [4.736, 10.264, 12.607], [7.362, 1.007, 16.182], [6.594, 0.675, 14.697], [1.062, 3.166, 17.523], [7.558, 6.358, 19.12], [3.293, 10.165, 17.152], [2.364, 9.778, 14.976], [2.261, 5.355, 14.096], [1.098, 0.786, 15.617], [8.013, 4.763, 15.965], [0.054, 5.69, 15.243], [6.927, 2.485, 17.272], [5.646, 3.295, 14.367], [8.338, 6.602, 14.07], [1.587, 6.387, 17.125], [6.011, 6.272, 20.682]]}, "structure_after_r2SCAN": {"cell_angstrom": [10.5, 10.5, 30.0], "elements": "Si O O O O Si O Si O O O O O O O O Si O O O O Si Si O Si Si Si Si O O O O O O O O O Si O O O Si Si O O O Si O Si Si Si Si O O Si O O O O O O O Si Si O O Si Si O Si O O Hf O O O Hf O O Hf O Hf Hf Hf O O O Hf Hf Hf O O O O O O O O O O O Hf O Hf Hf O O O Hf Hf O Hf O Hf O O O O O Hf Hf O O O O O Hf O O O O Hf Hf O Hf O O O O O O O Hf Hf O Y Y O O O Mo Y Mo O O Y O Y Y O O O O O O O O", "tags": "11111001100110100000000001110111011111111100100110011011011010110000000121211111112121121212121212212222112111111121222221222111221221112222122211111111111111111111111", "positions_angstrom": [[1.412, 9.534, 11.518], [5.085, 5.869, 13.681], [5.361, 8.601, 13.912], [0.059, 10.024, 12.284], [4.231, 0.104, 10.596], [8.188, 0.898, 6.983], [1.486, 5.811, 5.334], [5.14, 4.407, 12.961], [0.447, 5.689, 12.277], [5.612, 6.841, 7.331], [10.018, 4.666, 8.594], [7.933, 3.169, 10.014], [9.167, 4.272, 13.597], [2.063, 1.444, 7.954], [8.838, 9.153, 10.492], [3.98, 1.221, 6.006], [5.26, 0.381, 6.576], [0.76, 6.857, 7.65], [5.217, 0.581, 8.177], [10.128, 4.132, 6.087], [8.543, 2.496, 7.31], [6.962, 6.324, 8.129], [1.515, 7.2, 6.243], [6.756, 0.891, 6.171], [4.861, 9.972, 9.285], [1.591, 6.469, 11.308], [9.261, 2.288, 10.488], [8.994, 10.073, 11.832], [9.312, 0.175, 6.009], [2.873, 6.291, 12.204], [8.478, 5.363, 11.276], [1.196, 8.004, 11.035], [3.102, 7.544, 6.457], [3.2, 7.366, 14.858], [6.083, 4.27, 11.68], [2.603, 9.651, 12.628], [6.28, 9.374, 9.902], [8.859, 5.44, 14.706], [1.573, 10.453, 10.188], [10.257, 1.66, 9.36], [6.562, 5.474, 9.455], [4.449, 0.981, 17.105], [1.259, 4.335, 6.048], [4.125, 8.691, 8.592], [1.589, 5.68, 9.907], [7.865, 5.227, 7.264], [2.407, 1.551, 6.324], [3.969, 1.73, 18.52], [9.68, 4.672, 12.114], [0.943, 5.465, 8.471], [9.067, 4.085, 7.342], [7.762, 9.155, 9.292], [8.017, 9.624, 13.0], [0.387, 9.993, 7.873], [4.78, 7.237, 14.604], [8.911, 2.008, 15.511], [1.448, 0.438, 5.628], [8.642, 1.109, 11.397], [3.679, 3.676, 12.939], [7.754, 7.709, 8.562], [10.156, 3.31, 11.386], [8.077, 10.421, 8.328], [7.256, 4.555, 10.581], [4.023, 2.779, 14.516], [0.643, 8.482, 5.691], [5.111, 9.277, 6.252], [0.287, 9.986, 6.25], [4.492, 8.036, 7.135], [2.027, 2.975, 5.59], [0.948, 0.635, 8.874], [1.867, 4.512, 7.551], [3.332, 4.068, 15.326], [8.626, 10.086, 22.837], [8.871, 4.644, 18.733], [4.745, 10.079, 24.324], [0.839, 2.91, 20.344], [10.247, 1.24, 20.165], [5.928, 0.285, 17.202], [3.573, 3.098, 20.684], [10.068, 8.451, 20.281], [5.716, 6.919, 15.914], [2.064, 9.677, 18.535], [0.791, 1.324, 23.934], [0.103, 1.894, 16.796], [7.51, 1.337, 22.554], [9.148, 6.56, 20.622], [8.91, 8.532, 18.713], [6.042, 1.332, 23.948], [2.506, 6.46, 18.639], [3.383, 6.57, 22.843], [0.489, 8.352, 14.582], [1.936, 10.072, 24.362], [6.354, 8.709, 19.024], [4.745, 6.573, 24.325], [3.58, 6.534, 20.635], [1.937, 6.569, 24.362], [6.113, 3.251, 20.473], [7.19, 6.585, 24.376], [1.94, 3.07, 24.361], [6.697, 1.089, 19.57], [4.795, 4.829, 22.36], [0.793, 8.322, 23.939], [4.791, 1.327, 22.362], [0.792, 4.822, 23.938], [2.234, 3.194, 18.867], [4.579, 2.177, 16.064], [4.748, 3.081, 24.317], [6.301, 4.773, 18.445], [7.515, 3.093, 18.986], [4.846, 8.209, 20.204], [3.68, 4.752, 18.507], [4.918, 1.504, 20.324], [9.011, 7.526, 16.508], [10.094, 4.646, 20.279], [10.038, 1.336, 22.35], [1.321, 5.101, 19.478], [10.042, 8.33, 22.355], [4.795, 8.321, 22.365], [9.995, 10.085, 24.308], [6.042, 4.832, 23.95], [8.628, 6.585, 22.843], [9.08, 1.451, 18.43], [7.513, 8.333, 22.557], [7.191, 3.083, 24.37], [7.188, 10.083, 24.367], [8.124, 10.143, 16.459], [4.988, 4.886, 20.135], [8.816, 10.172, 20.664], [2.264, 1.322, 22.546], [9.996, 6.58, 24.316], [1.185, 7.833, 19.337], [8.626, 3.086, 22.839], [3.381, 10.073, 22.845], [3.973, 10.119, 20.598], [7.625, 10.115, 18.547], [0.902, 10.073, 20.281], [10.04, 4.834, 22.354], [2.269, 8.32, 22.553], [7.513, 4.839, 22.559], [2.265, 4.821, 22.548], [8.832, 2.972, 20.701], [9.998, 3.082, 24.31], [6.044, 8.329, 23.952], [3.381, 3.073, 22.84], [1.25, 1.183, 18.454], [5.78, 4.612, 16.203], [7.515, 8.495, 14.696], [3.6, 8.232, 18.607], [3.666, 1.252, 13.971], [0.939, 9.09, 17.029], [0.221, 7.514, 16.082], [4.744, 10.385, 12.586], [7.353, 1.25, 15.882], [6.538, 0.835, 14.434], [1.094, 3.476, 17.276], [7.671, 6.603, 18.655], [3.306, 10.363, 16.877], [2.217, 9.948, 14.832], [2.225, 5.484, 14.088], [1.028, 1.045, 15.419], [7.895, 4.961, 15.896], [-0.046, 5.78, 15.186], [6.918, 2.663, 17.053], [5.655, 3.405, 14.211], [8.282, 6.729, 13.956], [1.579, 6.544, 16.904], [6.127, 6.546, 20.307]]}, "run_times": ["melt and quench of 2 cells with the learned potential PET-MAD, 64 runs (167 atoms): 3,238 to 5,527 s each on 4 vCPUs (AMD EPYC, Intel Xeon).", "r²SCAN relaxation, 128 runs (167 atoms): 131 to 953 s each on 16 vCPUs (AMD EPYC, Intel Xeon).", "HSE06 single point, 4 runs (167 atoms): 482 to 805 s each on 16 vCPUs (AMD EPYC, Intel Xeon)."]}